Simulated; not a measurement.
{"material": "amorphous SiO₂/largely crystalline HfO₂ with an oxide layer of 75% Ba and 25% Po", "family": "dipole layers between amorphous silica and largely crystalline hafnia", "design": {"dopant": "Ba", "codopant": "Po", "share": 25}, "added_cations_1e14_per_cm2": {"Ba": 5.44, "Po": 1.81}, "method": "Learned potentials made this structure. NEP89 quenched the two films, and PET-MAD relaxed them, and then, with every mass set to 25 u, melted the middle of the stack at 5000 K, held it at 3200 K for 4.5 ps, cooled it to 1400 K in 9 ps and then to 100 K, and relaxed it. r²SCAN at 500 eV (PAW, Γ point, dipole correction) then relaxed it for up to 12 steps, towards 0.12 eV/Å. Atoms tagged 0 stayed where the potentials put them, and those tagged 2 moved as one body. The undoped stacks' and crystalline oxides' values were calculated beforehand in the DFT code, with the same PAW files. A threshold shift is the vacuum step of a blank, which is the same stack with a layer of HfO₂, less this stack's.", "check_against_measurements": "This method missed its check: for six elements, differences between mean shifts were 0.32 V off, where 0.25 was allowed and predicting no change gives 0.44. That supports a large change's direction, and not its size. The other quantities are unchecked. No measured shift was compared for Ba. No measured shift was compared for Po.", "limits": "There is no silicon channel, gate metal or fixed charge, and the layer was put at the interface by hand. The potentials have no explicit long-range electrostatics. PET-MAD's energies favour large dipoles more than r²SCAN's do, so it probably exaggerates differences between layers. The slab's free faces can set its gap. The melt's height is fixed by an assumed volume for each oxide, which the added thickness mostly repeats.", "note": "This is one small glass. Its step scatters from glass to glass by 0.6 to 1.2 V, depending on the layer, so only the mean of many is a prediction. A state's shares are as the DFT code divides it among the atoms, and another division would give other shares.", "zero_of_the_shifts": "The blank only adds HfO₂ to HfO₂, which should shift nothing, yet its vacuum step lies 0.26 ± 0.05 V from that of the stack with no layer, for an unknown cause. So the zero of these shifts is unsure by about that much, and those from the blank were mostly more negative than the measured ones.", "threshold_shift_of_all_cells_V": {"mean": -1.208, "standard_error": 0.083, "cells": 128, "mean_from_the_stack_with_no_layer": -0.944}, "r2SCAN": {"vacuum_step_hafnia_less_silica_eV": -0.628, "slab_gap_eV": 3.406, "highest_filled_state_shares": {"O": 0.95, "Si": 0.0, "Hf": 0.04, "Ba": 0.0, "Po": 0.0}, "lowest_empty_state_shares": {"O": 0.46, "Si": 0.01, "Hf": 0.06, "Ba": 0.01, "Po": 0.45}, "threshold_shift_V": -0.965, "largest_force_left_eV_per_angstrom": 0.063, "dopants": {"Ba": {"effective_coordination_number": 6.35, "oxygen_bond_angstrom": 2.789, "share_of_its_oxygens_on_Si": 0.52, "share_of_its_oxygens_on_Hf": 0.67}, "Po": {"effective_coordination_number": 3.13, "oxygen_bond_angstrom": 2.06, "share_of_its_oxygens_on_Si": 0.29, "share_of_its_oxygens_on_Hf": 0.57}}, "Si_O_Si_bridges": 39, "oxygens_on_one_Si": 19, "O_O_bonds": 0}, "structure_from_the_learned_potentials": {"cell_angstrom": [10.5, 10.5, 30.0], "elements": "O O O Si O Si O Si O O O Si Si O Si O Si O O Si O O O Si Si O O O Si Si O Si O Si O Si O Si O Si O O Si O Si O O O O Si O O O O O O O O O O Si O Si O Si O O O O O Si O O O O O Hf O Hf Hf Hf Hf O O O O Hf O O Hf O O Hf O O Hf O O Hf O O O Hf O O O O Hf O Hf Hf O O O Hf O Hf O Hf O Hf O O Hf O O O O O O O O O O Hf Hf O Hf O Hf O O Hf O Ba O Po Ba Ba O Ba Po O O Ba O O O O O O Ba", "tags": "000101100101110000010110110111000110101010011011010010101100001101010001111121112211212122222212221121112121221222111212111222212112112122122112111111111111111111", "positions_angstrom": [[5.747, 2.725, 7.789], [1.735, 3.892, 5.82], [0.318, 4.396, 7.967], [6.326, 3.017, 9.253], [6.294, 5.914, 7.649], [3.891, 4.555, 10.635], [9.859, 7.481, 12.451], [0.259, 4.372, 6.339], [9.318, 0.576, 5.558], [9.852, 10.032, 12.519], [5.131, 6.697, 5.553], [9.839, 8.787, 11.479], [1.068, 4.838, 9.398], [8.159, 4.009, 14.866], [8.843, 1.992, 6.219], [10.344, 5.91, 5.936], [7.461, 5.685, 8.751], [9.013, 8.357, 6.198], [1.593, 8.544, 7.922], [6.927, 9.051, 10.919], [6.5, 4.325, 5.598], [8.467, 8.691, 10.534], [0.589, 8.882, 10.424], [5.953, 2.95, 6.2], [1.583, 8.027, 9.471], [6.289, 7.935, 11.952], [3.918, 0.04, 8.785], [6.506, 5.386, 12.646], [8.365, 5.283, 15.828], [4.308, 8.964, 9.117], [9.634, 3.344, 5.729], [9.035, 6.769, 6.4], [1.346, 0.962, 8.591], [2.054, 9.035, 19.407], [2.707, 4.518, 9.54], [6.416, 5.857, 6.02], [1.101, 6.487, 9.496], [2.049, 9.017, 6.44], [7.036, 1.748, 9.899], [10.226, 0.905, 8.622], [7.175, 6.326, 10.193], [4.352, 7.884, 7.892], [3.193, 3.701, 6.548], [0.347, 4.075, 10.587], [6.121, 6.362, 11.451], [0.735, 9.336, 5.582], [3.092, 8.375, 10.038], [4.626, 6.007, 10.856], [9.304, 1.963, 7.788], [8.136, 1.232, 10.991], [8.743, 6.346, 7.973], [9.842, 10.011, 7.895], [3.873, 2.37, 18.928], [4.4, 3.028, 5.635], [7.167, 0.017, 11.608], [3.531, 5.275, 7.029], [5.112, 3.522, 10.225], [3.276, 4.07, 12.06], [7.236, 1.981, 5.884], [2.794, 10.474, 6.547], [9.833, 9.723, 6.295], [7.792, 6.409, 5.445], [3.222, 0.859, 14.951], [0.777, 3.488, 13.852], [3.943, 6.858, 6.655], [9.562, 0.93, 10.12], [7.516, 4.09, 9.068], [9.264, 4.817, 17.125], [2.828, 7.73, 5.842], [3.059, 2.506, 7.67], [2.815, 0.906, 7.9], [8.538, 2.266, 12.131], [9.635, 9.414, 15.7], [3.192, 1.965, 13.784], [2.445, 3.561, 17.277], [7.945, 8.038, 18.505], [0.437, 5.595, 24.125], [1.807, 0.807, 15.775], [5.698, 10.232, 15.682], [0.299, 1.387, 20.447], [2.188, 8.259, 23.02], [7.436, 5.596, 24.125], [8.958, 0.459, 19.676], [6.583, 8.408, 15.331], [7.437, 6.848, 22.541], [2.415, 8.279, 20.873], [9.186, 8.259, 23.023], [5.651, 2.731, 20.912], [7.434, 4.124, 22.737], [5.683, 3.008, 23.027], [0.435, 9.374, 22.737], [9.184, 4.448, 24.552], [7.437, 0.343, 24.131], [7.434, 1.597, 22.549], [0.758, 9.991, 20.203], [0.436, 0.342, 24.131], [5.691, 9.696, 24.552], [2.186, 4.446, 24.554], [2.632, 3.973, 13.921], [2.064, 2.553, 20.884], [7.439, 9.377, 22.734], [2.889, 0.023, 19.118], [7.343, 7.121, 20.337], [4.214, 1.342, 16.227], [5.681, 1.64, 24.503], [8.042, 5.351, 20.0], [2.184, 6.888, 24.492], [9.159, 4.16, 19.048], [5.686, 6.891, 24.494], [3.935, 5.595, 24.123], [2.57, 1.501, 17.577], [3.932, 4.122, 22.734], [9.184, 9.694, 24.555], [9.188, 1.638, 24.503], [9.543, 9.116, 19.225], [0.802, 2.016, 18.601], [4.008, 7.055, 20.223], [2.183, 1.636, 24.505], [6.214, 7.671, 17.33], [5.683, 4.45, 24.549], [4.266, 1.211, 20.473], [5.628, 9.531, 17.489], [6.957, 5.901, 16.367], [2.184, 3.005, 23.03], [0.436, 6.847, 22.539], [3.936, 6.848, 22.539], [2.188, 9.693, 24.55], [5.934, 0.318, 20.104], [9.188, 6.889, 24.497], [3.502, 5.209, 19.721], [7.633, 2.809, 18.676], [0.436, 1.595, 22.548], [0.537, 4.898, 19.226], [5.651, 8.044, 20.974], [9.184, 3.007, 23.028], [2.18, 3.86, 19.297], [3.933, 1.596, 22.547], [5.689, 8.259, 23.02], [9.272, 2.794, 20.802], [3.938, 0.343, 24.13], [3.94, 9.375, 22.736], [9.052, 8.171, 20.85], [7.353, 1.699, 20.313], [0.436, 4.122, 22.737], [5.403, 4.12, 17.728], [4.617, 4.305, 14.89], [8.698, 8.464, 14.276], [9.329, 4.931, 12.514], [1.426, 6.453, 16.929], [2.664, 5.969, 14.441], [0.915, 1.742, 11.847], [4.727, 6.326, 14.601], [5.807, 9.072, 9.729], [0.775, 8.503, 18.39], [6.198, 2.764, 13.403], [9.204, 6.505, 15.057], [4.021, 10.036, 14.492], [4.432, 6.772, 16.534], [3.181, 7.988, 18.664], [7.062, 0.953, 15.103], [5.744, 6.588, 18.999], [9.502, 1.726, 15.488]]}, "structure_after_r2SCAN": {"cell_angstrom": [10.5, 10.5, 30.0], "elements": "O O O Si O Si O Si O O O Si Si O Si O Si O O Si O O O Si Si O O O Si Si O Si O Si O Si O Si O Si O O Si O Si O O O O Si O O O O O O O O O O Si O Si O Si O O O O O Si O O O O O Hf O Hf Hf Hf Hf O O O O Hf O O Hf O O Hf O O Hf O O Hf O O O Hf O O O O Hf O Hf Hf O O O Hf O Hf O Hf O Hf O O Hf O O O O O O O O O O Hf Hf O Hf O Hf O O Hf O Ba O Po Ba Ba O Ba Po O O Ba O O O O O O Ba", "tags": "000101100101110000010110110111000110101010011011010010101100001101010001111121112211212122222212221121112121221222111212111222212112112122122112111111111111111111", "positions_angstrom": [[5.747, 2.725, 7.789], [1.735, 3.892, 5.82], [0.318, 4.396, 7.967], [6.333, 3.008, 9.253], [6.294, 5.914, 7.649], [3.902, 4.543, 10.639], [9.825, 7.464, 12.434], [0.259, 4.372, 6.339], [9.318, 0.576, 5.558], [9.848, 10.038, 12.472], [5.131, 6.697, 5.553], [9.825, 8.768, 11.472], [1.094, 4.816, 9.39], [8.129, 3.939, 14.692], [8.843, 1.992, 6.219], [10.344, 5.91, 5.936], [7.461, 5.685, 8.751], [9.013, 8.357, 6.198], [1.593, 8.544, 7.922], [6.922, 9.041, 10.911], [6.5, 4.325, 5.598], [8.456, 8.688, 10.512], [0.574, 8.859, 10.409], [5.953, 2.95, 6.2], [1.577, 8.013, 9.468], [6.286, 7.924, 11.941], [3.918, 0.04, 8.785], [6.52, 5.361, 12.611], [8.288, 5.18, 15.7], [4.301, 8.961, 9.116], [9.634, 3.344, 5.729], [9.035, 6.769, 6.4], [1.346, 0.962, 8.591], [1.959, 8.942, 19.243], [2.736, 4.522, 9.525], [6.416, 5.857, 6.02], [1.11, 6.468, 9.49], [2.049, 9.017, 6.44], [7.041, 1.734, 9.889], [10.226, 0.905, 8.622], [7.182, 6.34, 10.179], [4.352, 7.884, 7.892], [3.193, 3.701, 6.548], [0.389, 4.019, 10.563], [6.132, 6.353, 11.436], [0.735, 9.336, 5.582], [3.083, 8.376, 10.038], [4.637, 6.0, 10.84], [9.304, 1.963, 7.788], [8.145, 1.208, 10.981], [8.743, 6.346, 7.973], [9.842, 10.011, 7.895], [3.732, 2.287, 18.725], [4.4, 3.028, 5.635], [7.161, 0.004, 11.601], [3.531, 5.275, 7.029], [5.12, 3.506, 10.223], [3.309, 4.048, 12.062], [7.236, 1.981, 5.884], [2.794, 10.474, 6.547], [9.833, 9.723, 6.295], [7.792, 6.409, 5.445], [3.225, 0.714, 14.798], [0.776, 3.37, 13.808], [3.943, 6.858, 6.655], [9.554, 0.909, 10.104], [7.516, 4.09, 9.068], [9.13, 4.643, 16.99], [2.828, 7.73, 5.842], [3.059, 2.506, 7.67], [2.815, 0.906, 7.9], [8.539, 2.251, 12.107], [9.584, 9.288, 15.736], [3.217, 1.856, 13.658], [2.301, 3.454, 17.034], [7.876, 7.88, 18.347], [0.321, 5.465, 23.944], [1.782, 0.651, 15.569], [5.695, 10.166, 15.572], [0.193, 1.271, 20.275], [2.072, 8.129, 22.84], [7.32, 5.466, 23.944], [8.844, 0.302, 19.568], [6.598, 8.336, 15.203], [7.321, 6.718, 22.361], [2.307, 8.167, 20.696], [9.07, 8.129, 22.843], [5.537, 2.627, 20.709], [7.318, 3.994, 22.557], [5.567, 2.878, 22.847], [0.319, 9.244, 22.557], [9.069, 4.318, 24.372], [7.322, 0.213, 23.95], [7.318, 1.467, 22.369], [0.659, 9.884, 20.033], [0.32, 0.212, 23.951], [5.575, 9.566, 24.372], [2.07, 4.316, 24.374], [2.627, 3.852, 13.918], [1.954, 2.45, 20.688], [7.323, 9.246, 22.553], [2.771, -0.065, 18.929], [7.251, 6.975, 20.188], [4.173, 1.21, 16.093], [5.565, 1.51, 24.323], [7.866, 5.178, 19.791], [2.068, 6.758, 24.312], [9.046, 3.994, 18.909], [5.57, 6.761, 24.314], [3.819, 5.465, 23.943], [2.451, 1.403, 17.384], [3.817, 3.992, 22.554], [9.068, 9.564, 24.375], [9.072, 1.508, 24.323], [9.451, 8.98, 19.062], [0.681, 1.901, 18.407], [3.904, 6.954, 20.054], [2.068, 1.506, 24.325], [6.153, 7.568, 17.204], [5.568, 4.32, 24.369], [4.127, 1.138, 20.294], [5.637, 9.443, 17.367], [6.859, 5.804, 16.177], [2.068, 2.875, 22.849], [0.32, 6.717, 22.359], [3.82, 6.718, 22.359], [2.073, 9.563, 24.37], [5.772, 0.206, 19.934], [9.072, 6.759, 24.316], [3.362, 5.124, 19.5], [7.546, 2.616, 18.495], [0.32, 1.465, 22.367], [0.405, 4.77, 19.073], [5.558, 7.92, 20.794], [9.068, 2.877, 22.848], [2.054, 3.76, 19.086], [3.817, 1.466, 22.367], [5.573, 8.129, 22.84], [9.154, 2.664, 20.633], [3.822, 0.213, 23.95], [3.825, 9.245, 22.556], [8.954, 8.026, 20.68], [7.23, 1.529, 20.15], [0.32, 3.992, 22.557], [5.381, 4.016, 17.697], [4.607, 4.211, 14.867], [8.659, 8.378, 14.296], [9.383, 4.892, 12.47], [1.408, 6.436, 16.756], [2.634, 5.869, 14.327], [0.938, 1.619, 11.836], [4.672, 6.201, 14.508], [5.798, 9.072, 9.729], [0.695, 8.384, 18.24], [6.189, 2.72, 13.31], [9.174, 6.422, 15.012], [4.04, 9.899, 14.349], [4.35, 6.739, 16.384], [3.113, 7.919, 18.498], [7.06, 0.877, 14.999], [5.64, 6.472, 18.834], [9.475, 1.704, 15.403]]}, "run_times": ["melt and quench of 2 cells with the learned potential PET-MAD, 64 runs (162 atoms): 1,970 to 12,846 s each on 4 vCPUs (AMD EPYC, Intel Xeon).", "r²SCAN relaxation, 128 runs (162 atoms): 371 to 2,532 s each on 16 vCPUs (AMD EPYC, Intel Xeon).", "HSE06 single point, 4 runs (162 atoms): 584 to 1,464 s each on 16 vCPUs (AMD EPYC, Intel Xeon)."]}